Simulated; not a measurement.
{"material": "amorphous Hf₀.₅Si₀.₅O₁.₂₂N₀.₅₂ on GaN", "family": "amorphous insulators on GaN and silicon carbide", "design": {"channel": "GaN", "host": "Hf", "guest": "Si", "share": 0.5, "nitrogen": 0.3}, "what": "one periodic stack of amorphous Hf₀.₅Si₀.₅O₁.₂₂N₀.₅₂ and GaN(0001), with two interfaces", "formula": "Ga120Hf21H18N144O57Si21", "method": "Quenched from the melt with the learned potential PET-MAD, and partly relaxed in r²SCAN with the channel's inner planes held. The barriers use this stack's line-up, HSE06 edges for the channel, and dielectric-dependent PBE0 edges for the vibrating glass. The channel is two mirrored halves, whose backs are capped with hydrogen and face each other across a gap.", "check_against_measurements": {"summary": "Barriers for holes were compared with 18 photoemission values from three groups, mostly of simple oxides on GaN. A change of insulator within one group's values was 0.63 eV off, against 1.03 eV for predicting no change, but among the metal oxides alone it was hardly better than predicting no change. Barriers for electrons failed the same check (1.6 eV off, no better than no change), and oxynitrides, the interface's own dipole and the other properties are unchecked.", "properties": {"barrier for holes": {"bar": "missed, with an error in a change of 0.63 eV, where 0.5 was allowed and predicting no change gives 1.03", "least_change_taken_as_resolved": "0.65 eV"}}, "failed": {"barrier for electrons": "an error in a change of 1.63 eV, against a bar of 0.50 and 1.60 for predicting no change"}}, "known_limit": "Against 12 measured cases on GaN and SiC, ten of this method's conduction edges were within about 0.8 eV, as often high as low. MgO's was about 3 eV too low, and that of an oxide of Al and Ti 1.5 eV too high. So a change in the barrier for electrons between insulators was no better than predicting none.", "caveats": ["By our own rule, a cell is partly crystallised if its cations' strongest Bragg peak is over half a perfect crystal's. Glassy ones have 0.15 to 0.4 of it, and some lie between.", "The hybrid's gaps of these glasses can miss those of real films by about 2 eV either way. Silica's is 9.9 eV against a measured 8.9 (Afanas'ev and Stesmans, 2000), and MgO's barriers on GaN are 2.3 eV for holes and 0.1 for electrons, against a measured 1.2 and 2.8 (Supardan and colleagues, 2019)."], "against_photoemission": "This very pair wasn't compared. In the check's HfO₂ on GaN, the barrier for holes is 0.31 eV above the median of 2 series of measurements (whose values span 1.3 eV). In the check's SiO₂ on GaN, the barrier for holes is within 0.1 eV of the median of 2 series of measurements (whose values span 1.2 eV). Nitrogen moves the valence edge, and this design may miss by another amount.", "quench_ps": 13.8, "partly_crystallised": false, "strongest_bragg_peak_of_the_cations": 0.226, "barriers_ev": {"electrons": 1.85, "holes": 0.483}, "r2scan_gap_at_one_k_point_ev": 1.955, "largest_force_left_ev_angstrom": 0.124, "structure_from_learned_potential": {"lattice_angstrom": [[9.567, 5.524, 0.0], [-9.567, 5.524, 0.0], [0.0, 0.0, 45.303]], "sites_fractional": [["Ga", 0.0083, 0.4992, 0.6187], ["Ga", 0.1664, 0.8287, 0.6197], ["Ga", 0.0053, 0.9984, 0.6191], ["Ga", 0.1698, 0.3295, 0.6195], ["Ga", 0.3392, 0.6687, 0.6186], ["Ga", 0.3332, 0.1676, 0.6195], ["Ga", 0.5027, 0.498, 0.6199], ["Ga", 0.6653, 0.8299, 0.6206], ["Ga", 0.5077, 0.0032, 0.6201], ["Ga", 0.6714, 0.3359, 0.6178], ["Ga", 0.8356, 0.666, 0.6178], ["Ga", 0.8363, 0.1722, 0.6185], ["N", 0.1707, 0.6671, 0.6042], ["N", 0.335, 0.9991, 0.6078], ["N", 0.1696, 0.1659, 0.6038], ["N", 0.3365, 0.4986, 0.6062], ["N", 0.5041, 0.8366, 0.6051], ["N", 0.5016, 0.3309, 0.6052], ["N", 0.668, 0.6644, 0.6048], ["N", 0.8351, 0.0004, 0.6074], ["N", 0.6705, 0.1702, 0.6042], ["N", 0.8407, 0.5012, 0.6053], ["N", 0.0023, 0.8303, 0.6044], ["N", 0.0064, 0.3336, 0.6039], ["Ga", 0.167, 0.6667, 0.5617], ["Ga", 0.3335, 0.9998, 0.5629], ["Ga", 0.1671, 0.1669, 0.5616], ["Ga", 0.3336, 0.4995, 0.5625], ["Ga", 0.5008, 0.834, 0.5622], ["Ga", 0.4998, 0.3331, 0.562], ["Ga", 0.6665, 0.6664, 0.562], ["Ga", 0.8334, 0.9997, 0.5629], ["Ga", 0.6672, 0.167, 0.5616], ["Ga", 0.8348, 0.5004, 0.5619], ["Ga", 0.0006, 0.833, 0.5617], ["Ga", 0.0012, 0.3335, 0.5616], ["N", 0.0, 0.5, 0.5479], ["N", 0.1667, 0.8333, 0.5479], ["N", 0.0, 0.0, 0.5479], ["N", 0.1667, 0.3333, 0.5479], ["N", 0.3333, 0.6667, 0.5479], ["N", 0.3333, 0.1667, 0.5479], ["N", 0.5, 0.5, 0.5479], ["N", 0.6667, 0.8333, 0.5479], ["N", 0.5, 0.0, 0.5479], ["N", 0.6667, 0.3333, 0.5479], ["N", 0.8333, 0.6667, 0.5479], ["N", 0.8333, 0.1667, 0.5479], ["Ga", 0.0, 0.5, 0.5047], ["Ga", 0.1667, 0.8333, 0.5047], ["Ga", 0.0, 0.0, 0.5047], ["Ga", 0.1667, 0.3333, 0.5047], ["Ga", 0.3333, 0.6667, 0.5047], ["Ga", 0.3333, 0.1667, 0.5047], ["Ga", 0.5, 0.5, 0.5047], ["Ga", 0.6667, 0.8333, 0.5047], ["Ga", 0.5, 0.0, 0.5047], ["Ga", 0.6667, 0.3333, 0.5047], ["Ga", 0.8333, 0.6667, 0.5047], ["Ga", 0.8333, 0.1667, 0.5047], ["N", 0.1667, 0.6667, 0.4905], ["N", 0.3333, 1.0, 0.4905], ["N", 0.1667, 0.1667, 0.4905], ["N", 0.3333, 0.5, 0.4905], ["N", 0.5, 0.8333, 0.4905], ["N", 0.5, 0.3333, 0.4905], ["N", 0.6667, 0.6667, 0.4905], ["N", 0.8333, 1.0, 0.4905], ["N", 0.6667, 0.1667, 0.4905], ["N", 0.8333, 0.5, 0.4905], ["N", 0.0, 0.8333, 0.4905], ["N", 1.0, 0.3333, 0.4905], ["Ga", 0.1667, 0.6667, 0.4473], ["Ga", 0.3333, 1.0, 0.4473], ["Ga", 0.1667, 0.1667, 0.4473], ["Ga", 0.3333, 0.5, 0.4473], ["Ga", 0.5, 0.8333, 0.4473], ["Ga", 0.5, 0.3333, 0.4473], ["Ga", 0.6667, 0.6667, 0.4473], ["Ga", 0.8333, 1.0, 0.4473], ["Ga", 0.6667, 0.1667, 0.4473], ["Ga", 0.8333, 0.5, 0.4473], ["Ga", 0.0, 0.8333, 0.4473], ["Ga", 1.0, 0.3333, 0.4473], ["N", 0.0, 0.5, 0.4332], ["N", 0.1667, 0.8333, 0.4332], ["N", 0.0, 0.0, 0.4332], ["N", 0.1667, 0.3333, 0.4332], ["N", 0.3333, 0.6667, 0.4332], ["N", 0.3333, 0.1667, 0.4332], ["N", 0.5, 0.5, 0.4332], ["N", 0.6667, 0.8333, 0.4332], ["N", 0.5, 0.0, 0.4332], ["N", 0.6667, 0.3333, 0.4332], ["N", 0.8333, 0.6667, 0.4332], ["N", 0.8333, 0.1667, 0.4332], ["Ga", 0.0, 0.5, 0.39], ["Ga", 0.1667, 0.8333, 0.39], ["Ga", 0.0, 0.0, 0.39], ["Ga", 0.1667, 0.3333, 0.39], ["Ga", 0.3333, 0.6667, 0.39], ["Ga", 0.3333, 0.1667, 0.39], ["Ga", 0.5, 0.5, 0.39], ["Ga", 0.6667, 0.8333, 0.39], ["Ga", 0.5, 0.0, 0.39], ["Ga", 0.6667, 0.3333, 0.39], ["Ga", 0.8333, 0.6667, 0.39], ["Ga", 0.8333, 0.1667, 0.39], ["N", 0.1667, 0.6667, 0.3759], ["N", 0.3333, 1.0, 0.3759], ["N", 0.1667, 0.1667, 0.3759], ["N", 0.3333, 0.5, 0.3759], ["N", 0.5, 0.8333, 0.3759], ["N", 0.5, 0.3333, 0.3759], ["N", 0.6667, 0.6667, 0.3759], ["N", 0.8333, 1.0, 0.3759], ["N", 0.6667, 0.1667, 0.3759], ["N", 0.8333, 0.5, 0.3759], ["N", 0.0, 0.8333, 0.3759], ["N", 1.0, 0.3333, 0.3759], ["H", 0.3333, 1.0, 0.3534], ["H", 0.1667, 0.1667, 0.3534], ["H", 0.3333, 0.5, 0.3534], ["H", 0.5, 0.8333, 0.3534], ["H", 0.6667, 0.6667, 0.3534], ["H", 0.6667, 0.1667, 0.3534], ["H", 0.8333, 0.5, 0.3534], ["H", 0.0, 0.8333, 0.3534], ["H", 1.0, 0.3333, 0.3534], ["Ga", 0.9888, 0.4939, 0.0043], ["Ga", 0.1517, 0.824, 0.0016], ["Ga", 0.983, 0.9982, 0.9943], ["Ga", 0.164, 0.3302, 0.0053], ["Ga", 0.3359, 0.6823, 0.9994], ["Ga", 0.3268, 0.1517, 0.9961], ["Ga", 0.5009, 0.5095, 0.9982], ["Ga", 0.6774, 0.8399, 0.0024], ["Ga", 0.4834, 0.9786, 0.0007], ["Ga", 0.6552, 0.3273, 0.9981], ["Ga", 0.8248, 0.6646, 0.0016], ["Ga", 0.8249, 0.1641, 0.9979], ["N", 0.1603, 0.6608, 0.0148], ["N", 0.3241, 0.991, 0.0145], ["N", 0.165, 0.1612, 0.0116], ["N", 0.3282, 0.505, 0.0117], ["N", 0.5072, 0.8304, 0.0162], ["N", 0.4885, 0.3301, 0.0111], ["N", 0.6627, 0.6654, 0.0165], ["N", 0.8382, 0.0139, 0.0157], ["N", 0.6542, 0.1571, 0.0124], ["N", 0.8201, 0.4948, 0.0156], ["N", 0.9906, 0.8373, 0.0135], ["N", 0.9948, 0.3276, 0.014], ["Ga", 0.1667, 0.6664, 0.0579], ["Ga", 0.3327, 0.9996, 0.0575], ["Ga", 0.1664, 0.1632, 0.0564], ["Ga", 0.3347, 0.5023, 0.057], ["Ga", 0.5018, 0.8334, 0.0584], ["Ga", 0.4985, 0.3329, 0.0557], ["Ga", 0.6663, 0.6664, 0.0582], ["Ga", 0.8353, 0.0026, 0.0576], ["Ga", 0.6655, 0.1654, 0.0564], ["Ga", 0.8301, 0.4994, 0.058], ["Ga", 0.9981, 0.8347, 0.0568], ["Ga", 0.998, 0.3313, 0.058], ["N", 0.0, 0.5, 0.0715], ["N", 0.1667, 0.8333, 0.0715], ["N", 0.0, 0.0, 0.0715], ["N", 0.1667, 0.3333, 0.0715], ["N", 0.3333, 0.6667, 0.0715], ["N", 0.3333, 0.1667, 0.0715], ["N", 0.5, 0.5, 0.0715], ["N", 0.6667, 0.8333, 0.0715], ["N", 0.5, 0.0, 0.0715], ["N", 0.6667, 0.3333, 0.0715], ["N", 0.8333, 0.6667, 0.0715], ["N", 0.8333, 0.1667, 0.0715], ["Ga", 0.0, 0.5, 0.1147], ["Ga", 0.1667, 0.8333, 0.1147], ["Ga", 0.0, 0.0, 0.1147], ["Ga", 0.1667, 0.3333, 0.1147], ["Ga", 0.3333, 0.6667, 0.1147], ["Ga", 0.3333, 0.1667, 0.1147], ["Ga", 0.5, 0.5, 0.1147], ["Ga", 0.6667, 0.8333, 0.1147], ["Ga", 0.5, 0.0, 0.1147], ["Ga", 0.6667, 0.3333, 0.1147], ["Ga", 0.8333, 0.6667, 0.1147], ["Ga", 0.8333, 0.1667, 0.1147], ["N", 0.1667, 0.6667, 0.1288], ["N", 0.3333, 1.0, 0.1288], ["N", 0.1667, 0.1667, 0.1288], ["N", 0.3333, 0.5, 0.1288], ["N", 0.5, 0.8333, 0.1288], ["N", 0.5, 0.3333, 0.1288], ["N", 0.6667, 0.6667, 0.1288], ["N", 0.8333, 1.0, 0.1288], ["N", 0.6667, 0.1667, 0.1288], ["N", 0.8333, 0.5, 0.1288], ["N", 0.0, 0.8333, 0.1288], ["N", 1.0, 0.3333, 0.1288], ["Ga", 0.1667, 0.6667, 0.172], ["Ga", 0.3333, 1.0, 0.172], ["Ga", 0.1667, 0.1667, 0.172], ["Ga", 0.3333, 0.5, 0.172], ["Ga", 0.5, 0.8333, 0.172], ["Ga", 0.5, 0.3333, 0.172], ["Ga", 0.6667, 0.6667, 0.172], ["Ga", 0.8333, 1.0, 0.172], ["Ga", 0.6667, 0.1667, 0.172], ["Ga", 0.8333, 0.5, 0.172], ["Ga", 0.0, 0.8333, 0.172], ["Ga", 1.0, 0.3333, 0.172], ["N", 0.0, 0.5, 0.1861], ["N", 0.1667, 0.8333, 0.1861], ["N", 0.0, 0.0, 0.1861], ["N", 0.1667, 0.3333, 0.1861], ["N", 0.3333, 0.6667, 0.1861], ["N", 0.3333, 0.1667, 0.1861], ["N", 0.5, 0.5, 0.1861], ["N", 0.6667, 0.8333, 0.1861], ["N", 0.5, 0.0, 0.1861], ["N", 0.6667, 0.3333, 0.1861], ["N", 0.8333, 0.6667, 0.1861], ["N", 0.8333, 0.1667, 0.1861], ["Ga", 0.0, 0.5, 0.2293], ["Ga", 0.1667, 0.8333, 0.2293], ["Ga", 0.0, 0.0, 0.2293], ["Ga", 0.1667, 0.3333, 0.2293], ["Ga", 0.3333, 0.6667, 0.2293], ["Ga", 0.3333, 0.1667, 0.2293], ["Ga", 0.5, 0.5, 0.2293], ["Ga", 0.6667, 0.8333, 0.2293], ["Ga", 0.5, 0.0, 0.2293], ["Ga", 0.6667, 0.3333, 0.2293], ["Ga", 0.8333, 0.6667, 0.2293], ["Ga", 0.8333, 0.1667, 0.2293], ["N", 0.1667, 0.6667, 0.2434], ["N", 0.3333, 1.0, 0.2434], ["N", 0.1667, 0.1667, 0.2434], ["N", 0.3333, 0.5, 0.2434], ["N", 0.5, 0.8333, 0.2434], ["N", 0.5, 0.3333, 0.2434], ["N", 0.6667, 0.6667, 0.2434], ["N", 0.8333, 1.0, 0.2434], ["N", 0.6667, 0.1667, 0.2434], ["N", 0.8333, 0.5, 0.2434], ["N", 0.0, 0.8333, 0.2434], ["N", 1.0, 0.3333, 0.2434], ["H", 0.3333, 1.0, 0.266], ["H", 0.1667, 0.1667, 0.266], ["H", 0.3333, 0.5, 0.266], ["H", 0.5, 0.8333, 0.266], ["H", 0.6667, 0.6667, 0.266], ["H", 0.6667, 0.1667, 0.266], ["H", 0.8333, 0.5, 0.266], ["H", 0.0, 0.8333, 0.266], ["H", 1.0, 0.3333, 0.266], ["O", 0.1331, 0.6666, 0.8105], ["Si", 0.7788, 0.9398, 0.7184], ["N", 0.8743, 0.4124, 0.9142], ["Si", 0.2281, 0.5893, 0.7399], ["N", 0.7711, 0.8697, 0.966], ["N", 0.1958, 0.6663, 0.7105], ["N", 0.4775, 0.5058, 0.8976], ["O", 0.395, 0.3656, 0.7944], ["O", 0.8518, 0.655, 0.9037], ["O", 0.8893, 0.4219, 0.8068], ["Hf", 0.9999, 0.834, 0.6855], ["O", 0.3926, 0.3229, 0.9462], ["N", 0.6902, 0.7803, 0.9134], ["N", 0.8392, 0.8346, 0.7071], ["O", 0.8193, 0.1788, 0.9548], ["O", 0.6681, 0.2274, 0.7031], ["Si", 0.045, 0.5188, 0.7928], ["O", 0.5193, 0.4861, 0.6605], ["O", 0.1423, 0.1202, 0.7094], ["O", 0.6872, 0.3767, 0.6588], ["Si", 0.9589, 0.1794, 0.8581], ["Hf", 0.0767, 0.0167, 0.7496], ["Si", 0.2708, 0.9892, 0.8529], ["O", 0.2264, 0.2495, 0.8945], ["Hf", 0.2603, 0.4859, 0.8848], ["O", 0.6752, 0.573, 0.815], ["Si", 0.6917, 0.7119, 0.9478], ["Hf", 0.2018, 0.3083, 0.8097], ["Si", 0.485, 0.2374, 0.9389], ["Hf", 0.9457, 0.6153, 0.9357], ["O", 0.4035, 0.1653, 0.7135], ["N", 0.1152, 0.8525, 0.7285], ["Hf", 0.9462, 0.477, 0.8741], ["O", 0.2733, 0.0793, 0.7677], ["Hf", 0.492, 0.5762, 0.821], ["O", 0.3769, 0.678, 0.82], ["Hf", 0.4432, 0.2028, 0.793], ["N", 0.6158, 0.9225, 0.7892], ["O", 0.6317, 0.7827, 0.6594], ["N", 0.1007, 0.9044, 0.8402], ["O", 0.4926, 0.2467, 0.9034], ["O", 0.3272, 0.2059, 0.6612], ["Si", 0.785, 0.2728, 0.8255], ["Si", 0.4161, 0.4762, 0.9338], ["O", 0.9963, 0.9384, 0.9115], ["O", 0.8573, 0.6431, 0.7719], ["O", 0.795, 0.1928, 0.7641], ["O", 0.9064, 0.0553, 0.7395], ["Hf", 0.6727, 0.6624, 0.6831], ["N", 0.0584, 0.9971, 0.6583], ["O", 0.6314, 0.8316, 0.735], ["O", 0.7361, 0.0284, 0.6965], ["N", 0.3337, 0.4256, 0.8462], ["N", 0.6421, 0.2922, 0.9559], ["Hf", 0.8497, 0.985, 0.9261], ["Hf", 0.2821, 0.8697, 0.9352], ["O", 0.8589, 0.2411, 0.6576], ["Hf", 0.8345, 0.403, 0.688], ["O", 0.61, 0.7153, 0.8532], ["O", 0.1014, 0.4067, 0.7942], ["N", 0.1354, 0.2858, 0.6618], ["Hf", 0.9988, 0.2703, 0.7497], ["Si", 0.1838, 0.6561, 0.6732], ["Si", 0.0203, 0.9832, 0.8247], ["O", 0.7937, 0.6445, 0.9598], ["O", 0.1109, 0.197, 0.7713], ["Hf", 0.3987, 0.2997, 0.8723], ["O", 0.1008, 0.7794, 0.9627], ["Si", 0.8068, 0.318, 0.9449], ["N", 0.3739, 0.1541, 0.8382], ["Hf", 0.1825, 0.1044, 0.9249], ["Hf", 0.3478, 0.9948, 0.7328], ["O", 0.8522, 0.8727, 0.8333], ["Hf", 0.0191, 0.7998, 0.8832], ["Si", 0.5381, 0.782, 0.7647], ["O", 0.5534, 0.0508, 0.6584], ["O", 0.5931, 0.9534, 0.8629], ["Si", 0.6446, 0.0868, 0.7789], ["N", 0.836, 0.1518, 0.8314], ["N", 0.3236, 0.8636, 0.8522], ["O", 0.3738, 0.8269, 0.9695], ["O", 0.9651, 0.3213, 0.7069], ["N", 0.118, 0.7222, 0.908], ["N", 0.0716, 0.1457, 0.8369], ["N", 0.0718, 0.5694, 0.757], ["Hf", 0.6563, 0.5349, 0.7608], ["O", 0.6061, 0.3503, 0.7723], ["O", 0.4448, 0.9461, 0.9086], ["Si", 0.4424, 0.8659, 0.8788], ["O", 0.2024, 0.4342, 0.7383], ["O", 0.9239, 0.4526, 0.9662], ["O", 0.2635, 0.4641, 0.9305], ["O", 0.8812, 0.0759, 0.8858], ["O", 0.8383, 0.6808, 0.6597], ["O", 0.3236, 0.6771, 0.6584], ["Si", 0.257, 0.7028, 0.8353], ["Si", 0.6096, 0.0623, 0.6914], ["N", 0.5268, 0.5895, 0.9594], ["N", 0.4128, 0.7021, 0.8875], ["O", 0.166, 0.5804, 0.8597], ["O", 0.9293, 0.6325, 0.8511], ["O", 0.4939, 0.0621, 0.7664], ["N", 0.6141, 0.4958, 0.7157], ["O", 0.7687, 0.3349, 0.856], ["O", 0.5544, 0.65, 0.7768], ["O", 0.0376, 0.3392, 0.8707], ["O", 0.9198, 0.5898, 0.7096], ["Hf", 0.8782, 0.7002, 0.8143], ["O", 0.1411, 0.7747, 0.6615], ["Si", 0.165, 0.1545, 0.6742], ["Si", 0.0616, 0.675, 0.7297], ["Si", 0.0176, 0.328, 0.672], ["O", 0.3719, 0.7118, 0.756], ["O", 0.2357, 0.0015, 0.8896], ["O", 0.4777, 0.9557, 0.7113], ["Si", 0.5594, 0.6838, 0.8887], ["Hf", 0.5193, 0.3286, 0.6877], ["N", 0.0391, 0.4935, 0.662], ["Hf", 0.6993, 0.9344, 0.8319], ["N", 0.3341, 0.0813, 0.9522], ["O", 0.6353, 0.177, 0.8083], ["O", 0.0402, 0.0928, 0.9554], ["O", 0.9964, 0.9254, 0.79]]}, "structure_after_r2scan": {"lattice_angstrom": [[9.567, 5.524, 0.0], [-9.567, 5.524, 0.0], [0.0, 0.0, 45.303]], "sites_fractional": [["Ga", 0.0081, 0.5003, 0.6189], ["Ga", 0.1665, 0.8295, 0.6197], ["Ga", 0.0057, 0.9994, 0.6194], ["Ga", 0.1693, 0.3302, 0.6196], ["Ga", 0.339, 0.6695, 0.6186], ["Ga", 0.3333, 0.1691, 0.6197], ["Ga", 0.503, 0.4991, 0.6203], ["Ga", 0.6651, 0.8307, 0.6207], ["Ga", 0.5081, 0.0044, 0.6203], ["Ga", 0.6718, 0.337, 0.6181], ["Ga", 0.8355, 0.6672, 0.6183], ["Ga", 0.8362, 0.1732, 0.6187], ["N", 0.1704, 0.6677, 0.6042], ["N", 0.3352, 0.0003, 0.6078], ["N", 0.1699, 0.1673, 0.6039], ["N", 0.3366, 0.4994, 0.6062], ["N", 0.5037, 0.8375, 0.6051], ["N", 0.5021, 0.332, 0.6053], ["N", 0.6683, 0.6653, 0.6049], ["N", 0.8352, 0.0015, 0.6074], ["N", 0.6707, 0.1712, 0.6043], ["N", 0.8409, 0.5026, 0.6054], ["N", 0.0024, 0.8312, 0.6046], ["N", 0.0063, 0.3349, 0.604], ["Ga", 0.1669, 0.6667, 0.5618], ["Ga", 0.3336, 0.0, 0.5631], ["Ga", 0.1671, 0.1671, 0.5617], ["Ga", 0.3336, 0.4995, 0.5626], ["Ga", 0.5007, 0.8342, 0.5623], ["Ga", 0.5, 0.3332, 0.5622], ["Ga", 0.6666, 0.6664, 0.5622], ["Ga", 0.8334, 0.9999, 0.5631], ["Ga", 0.6672, 0.1672, 0.5617], ["Ga", 0.8349, 0.5007, 0.5621], ["Ga", 0.0005, 0.833, 0.5619], ["Ga", 0.0012, 0.3337, 0.5617], ["N", 0.0, 0.5, 0.5479], ["N", 0.1667, 0.8333, 0.5479], ["N", 0.0, 0.0, 0.5479], ["N", 0.1667, 0.3333, 0.5479], ["N", 0.3333, 0.6667, 0.5479], ["N", 0.3333, 0.1667, 0.5479], ["N", 0.5, 0.5, 0.5479], ["N", 0.6667, 0.8333, 0.5479], ["N", 0.5, 0.0, 0.5479], ["N", 0.6667, 0.3333, 0.5479], ["N", 0.8333, 0.6667, 0.5479], ["N", 0.8333, 0.1667, 0.5479], ["Ga", 0.0, 0.5, 0.5047], ["Ga", 0.1667, 0.8333, 0.5047], ["Ga", 0.0, 0.0, 0.5047], ["Ga", 0.1667, 0.3333, 0.5047], ["Ga", 0.3333, 0.6667, 0.5047], ["Ga", 0.3333, 0.1667, 0.5047], ["Ga", 0.5, 0.5, 0.5047], ["Ga", 0.6667, 0.8333, 0.5047], ["Ga", 0.5, 0.0, 0.5047], ["Ga", 0.6667, 0.3333, 0.5047], ["Ga", 0.8333, 0.6667, 0.5047], ["Ga", 0.8333, 0.1667, 0.5047], ["N", 0.1667, 0.6667, 0.4905], ["N", 0.3333, 1.0, 0.4905], ["N", 0.1667, 0.1667, 0.4905], ["N", 0.3333, 0.5, 0.4905], ["N", 0.5, 0.8333, 0.4905], ["N", 0.5, 0.3333, 0.4905], ["N", 0.6667, 0.6667, 0.4905], ["N", 0.8333, 1.0, 0.4905], ["N", 0.6667, 0.1667, 0.4905], ["N", 0.8333, 0.5, 0.4905], ["N", 0.0, 0.8333, 0.4905], ["N", 1.0, 0.3333, 0.4905], ["Ga", 0.1667, 0.6667, 0.4473], ["Ga", 0.3333, 1.0, 0.4473], ["Ga", 0.1667, 0.1667, 0.4473], ["Ga", 0.3333, 0.5, 0.4473], ["Ga", 0.5, 0.8333, 0.4473], ["Ga", 0.5, 0.3333, 0.4473], ["Ga", 0.6667, 0.6667, 0.4473], ["Ga", 0.8333, 1.0, 0.4473], ["Ga", 0.6667, 0.1667, 0.4473], ["Ga", 0.8333, 0.5, 0.4473], ["Ga", 0.0, 0.8333, 0.4473], ["Ga", 1.0, 0.3333, 0.4473], ["N", 0.0, 0.5, 0.4332], ["N", 0.1667, 0.8333, 0.4332], ["N", 0.0, 0.0, 0.4332], ["N", 0.1667, 0.3333, 0.4332], ["N", 0.3333, 0.6667, 0.4332], ["N", 0.3333, 0.1667, 0.4332], ["N", 0.5, 0.5, 0.4332], ["N", 0.6667, 0.8333, 0.4332], ["N", 0.5, 0.0, 0.4332], ["N", 0.6667, 0.3333, 0.4332], ["N", 0.8333, 0.6667, 0.4332], ["N", 0.8333, 0.1667, 0.4332], ["Ga", 0.0, 0.5, 0.39], ["Ga", 0.1667, 0.8333, 0.39], ["Ga", 0.0, 0.0, 0.39], ["Ga", 0.1667, 0.3333, 0.39], ["Ga", 0.3333, 0.6667, 0.39], ["Ga", 0.3333, 0.1667, 0.39], ["Ga", 0.5, 0.5, 0.39], ["Ga", 0.6667, 0.8333, 0.39], ["Ga", 0.5, 0.0, 0.39], ["Ga", 0.6667, 0.3333, 0.39], ["Ga", 0.8333, 0.6667, 0.39], ["Ga", 0.8333, 0.1667, 0.39], ["N", 0.1667, 0.6667, 0.3759], ["N", 0.3333, 1.0, 0.3759], ["N", 0.1667, 0.1667, 0.3759], ["N", 0.3333, 0.5, 0.3759], ["N", 0.5, 0.8333, 0.3759], ["N", 0.5, 0.3333, 0.3759], ["N", 0.6667, 0.6667, 0.3759], ["N", 0.8333, 1.0, 0.3759], ["N", 0.6667, 0.1667, 0.3759], ["N", 0.8333, 0.5, 0.3759], ["N", 0.0, 0.8333, 0.3759], ["N", 1.0, 0.3333, 0.3759], ["H", 0.3333, 1.0, 0.3534], ["H", 0.1667, 0.1667, 0.3534], ["H", 0.3333, 0.5, 0.3534], ["H", 0.5, 0.8333, 0.3534], ["H", 0.6667, 0.6667, 0.3534], ["H", 0.6667, 0.1667, 0.3534], ["H", 0.8333, 0.5, 0.3534], ["H", 0.0, 0.8333, 0.3534], ["H", 1.0, 0.3333, 0.3534], ["Ga", 0.9901, 0.4945, 0.004], ["Ga", 0.1521, 0.8245, 0.0013], ["Ga", 0.9799, 0.9959, 0.9938], ["Ga", 0.1635, 0.3291, 0.0046], ["Ga", 0.3363, 0.6823, 0.9989], ["Ga", 0.3267, 0.1519, 0.9962], ["Ga", 0.5014, 0.5101, 0.9982], ["Ga", 0.6781, 0.8402, 0.0021], ["Ga", 0.4834, 0.979, 0.0002], ["Ga", 0.6562, 0.3279, 0.9981], ["Ga", 0.8253, 0.6646, 0.0016], ["Ga", 0.8249, 0.1647, 0.9978], ["N", 0.161, 0.6612, 0.0147], ["N", 0.3245, 0.991, 0.0144], ["N", 0.1643, 0.1606, 0.0117], ["N", 0.328, 0.5042, 0.0117], ["N", 0.5073, 0.8309, 0.0159], ["N", 0.4894, 0.3308, 0.0114], ["N", 0.6635, 0.666, 0.0165], ["N", 0.8377, 0.0147, 0.0158], ["N", 0.6545, 0.1576, 0.0124], ["N", 0.8214, 0.4953, 0.0155], ["N", 0.9906, 0.8368, 0.0135], ["N", 0.9953, 0.3278, 0.014], ["Ga", 0.1668, 0.6665, 0.0576], ["Ga", 0.3327, 0.9996, 0.0573], ["Ga", 0.1663, 0.1631, 0.0562], ["Ga", 0.3344, 0.5022, 0.0567], ["Ga", 0.5019, 0.8336, 0.0581], ["Ga", 0.4985, 0.3329, 0.0556], ["Ga", 0.6664, 0.6665, 0.0581], ["Ga", 0.8354, 0.0027, 0.0575], ["Ga", 0.6653, 0.1651, 0.0562], ["Ga", 0.8302, 0.4995, 0.0579], ["Ga", 0.998, 0.8348, 0.0566], ["Ga", 0.998, 0.3312, 0.0578], ["N", 0.0, 0.5, 0.0715], ["N", 0.1667, 0.8333, 0.0715], ["N", 0.0, 0.0, 0.0715], ["N", 0.1667, 0.3333, 0.0715], ["N", 0.3333, 0.6667, 0.0715], ["N", 0.3333, 0.1667, 0.0715], ["N", 0.5, 0.5, 0.0715], ["N", 0.6667, 0.8333, 0.0715], ["N", 0.5, 0.0, 0.0715], ["N", 0.6667, 0.3333, 0.0715], ["N", 0.8333, 0.6667, 0.0715], ["N", 0.8333, 0.1667, 0.0715], ["Ga", 0.0, 0.5, 0.1147], ["Ga", 0.1667, 0.8333, 0.1147], ["Ga", 0.0, 0.0, 0.1147], ["Ga", 0.1667, 0.3333, 0.1147], ["Ga", 0.3333, 0.6667, 0.1147], ["Ga", 0.3333, 0.1667, 0.1147], ["Ga", 0.5, 0.5, 0.1147], ["Ga", 0.6667, 0.8333, 0.1147], ["Ga", 0.5, 0.0, 0.1147], ["Ga", 0.6667, 0.3333, 0.1147], ["Ga", 0.8333, 0.6667, 0.1147], ["Ga", 0.8333, 0.1667, 0.1147], ["N", 0.1667, 0.6667, 0.1288], ["N", 0.3333, 1.0, 0.1288], ["N", 0.1667, 0.1667, 0.1288], ["N", 0.3333, 0.5, 0.1288], ["N", 0.5, 0.8333, 0.1288], ["N", 0.5, 0.3333, 0.1288], ["N", 0.6667, 0.6667, 0.1288], ["N", 0.8333, 1.0, 0.1288], ["N", 0.6667, 0.1667, 0.1288], ["N", 0.8333, 0.5, 0.1288], ["N", 0.0, 0.8333, 0.1288], ["N", 1.0, 0.3333, 0.1288], ["Ga", 0.1667, 0.6667, 0.172], ["Ga", 0.3333, 1.0, 0.172], ["Ga", 0.1667, 0.1667, 0.172], ["Ga", 0.3333, 0.5, 0.172], ["Ga", 0.5, 0.8333, 0.172], ["Ga", 0.5, 0.3333, 0.172], ["Ga", 0.6667, 0.6667, 0.172], ["Ga", 0.8333, 1.0, 0.172], ["Ga", 0.6667, 0.1667, 0.172], ["Ga", 0.8333, 0.5, 0.172], ["Ga", 0.0, 0.8333, 0.172], ["Ga", 1.0, 0.3333, 0.172], ["N", 0.0, 0.5, 0.1861], ["N", 0.1667, 0.8333, 0.1861], ["N", 0.0, 0.0, 0.1861], ["N", 0.1667, 0.3333, 0.1861], ["N", 0.3333, 0.6667, 0.1861], ["N", 0.3333, 0.1667, 0.1861], ["N", 0.5, 0.5, 0.1861], ["N", 0.6667, 0.8333, 0.1861], ["N", 0.5, 0.0, 0.1861], ["N", 0.6667, 0.3333, 0.1861], ["N", 0.8333, 0.6667, 0.1861], ["N", 0.8333, 0.1667, 0.1861], ["Ga", 0.0, 0.5, 0.2293], ["Ga", 0.1667, 0.8333, 0.2293], ["Ga", 0.0, 0.0, 0.2293], ["Ga", 0.1667, 0.3333, 0.2293], ["Ga", 0.3333, 0.6667, 0.2293], ["Ga", 0.3333, 0.1667, 0.2293], ["Ga", 0.5, 0.5, 0.2293], ["Ga", 0.6667, 0.8333, 0.2293], ["Ga", 0.5, 0.0, 0.2293], ["Ga", 0.6667, 0.3333, 0.2293], ["Ga", 0.8333, 0.6667, 0.2293], ["Ga", 0.8333, 0.1667, 0.2293], ["N", 0.1667, 0.6667, 0.2434], ["N", 0.3333, 1.0, 0.2434], ["N", 0.1667, 0.1667, 0.2434], ["N", 0.3333, 0.5, 0.2434], ["N", 0.5, 0.8333, 0.2434], ["N", 0.5, 0.3333, 0.2434], ["N", 0.6667, 0.6667, 0.2434], ["N", 0.8333, 1.0, 0.2434], ["N", 0.6667, 0.1667, 0.2434], ["N", 0.8333, 0.5, 0.2434], ["N", 0.0, 0.8333, 0.2434], ["N", 1.0, 0.3333, 0.2434], ["H", 0.3333, 1.0, 0.266], ["H", 0.1667, 0.1667, 0.266], ["H", 0.3333, 0.5, 0.266], ["H", 0.5, 0.8333, 0.266], ["H", 0.6667, 0.6667, 0.266], ["H", 0.6667, 0.1667, 0.266], ["H", 0.8333, 0.5, 0.266], ["H", 0.0, 0.8333, 0.266], ["H", 1.0, 0.3333, 0.266], ["O", 0.1374, 0.6718, 0.8106], ["Si", 0.7817, 0.9443, 0.7187], ["N", 0.8748, 0.4128, 0.9139], ["Si", 0.2312, 0.5949, 0.7399], ["N", 0.7779, 0.872, 0.9664], ["N", 0.1973, 0.6712, 0.7105], ["N", 0.4816, 0.5094, 0.8979], ["O", 0.4001, 0.3705, 0.7947], ["O", 0.8531, 0.6562, 0.9037], ["O", 0.8934, 0.4257, 0.8071], ["Hf", 0.0004, 0.8366, 0.686], ["O", 0.3959, 0.3266, 0.9465], ["N", 0.6928, 0.7839, 0.9139], ["N", 0.8395, 0.8376, 0.707], ["O", 0.8201, 0.1787, 0.9549], ["O", 0.6688, 0.2298, 0.7031], ["Si", 0.049, 0.5239, 0.793], ["O", 0.5209, 0.4886, 0.6607], ["O", 0.1427, 0.126, 0.7096], ["O", 0.6892, 0.3788, 0.6588], ["Si", 0.9625, 0.1826, 0.8579], ["Hf", 0.0818, 0.022, 0.75], ["Si", 0.2752, 0.9928, 0.8535], ["O", 0.2316, 0.2536, 0.8942], ["Hf", 0.2617, 0.4876, 0.8846], ["O", 0.6797, 0.5791, 0.8148], ["Si", 0.6949, 0.7145, 0.948], ["Hf", 0.2056, 0.3135, 0.8096], ["Si", 0.486, 0.2388, 0.9393], ["Hf", 0.9449, 0.6138, 0.9354], ["O", 0.4024, 0.1636, 0.7128], ["N", 0.117, 0.8575, 0.7286], ["Hf", 0.9483, 0.4799, 0.8738], ["O", 0.2785, 0.0845, 0.7676], ["Hf", 0.4959, 0.5814, 0.8212], ["O", 0.3817, 0.6836, 0.8201], ["Hf", 0.4481, 0.207, 0.7932], ["N", 0.6196, 0.9281, 0.7894], ["O", 0.6303, 0.7846, 0.6593], ["N", 0.1053, 0.9096, 0.8409], ["O", 0.4917, 0.2468, 0.9039], ["O", 0.327, 0.209, 0.661], ["Si", 0.7888, 0.2758, 0.8255], ["Si", 0.4194, 0.4797, 0.9339], ["O", 0.0004, 0.9424, 0.9117], ["O", 0.8592, 0.6469, 0.7717], ["O", 0.799, 0.1988, 0.764], ["O", 0.9091, 0.0589, 0.74], ["Hf", 0.6722, 0.666, 0.6836], ["N", 0.0594, 0.9993, 0.6584], ["O", 0.634, 0.8365, 0.7352], ["O", 0.7397, 0.033, 0.6967], ["N", 0.3387, 0.43, 0.8464], ["N", 0.6439, 0.2939, 0.9561], ["Hf", 0.8535, 0.9883, 0.9258], ["Hf", 0.2805, 0.87, 0.9346], ["O", 0.859, 0.2429, 0.6575], ["Hf", 0.8342, 0.407, 0.6887], ["O", 0.6143, 0.7189, 0.8536], ["O", 0.1066, 0.413, 0.7946], ["N", 0.1348, 0.2883, 0.6618], ["Hf", 0.0024, 0.274, 0.7497], ["Si", 0.1834, 0.6587, 0.6734], ["Si", 0.0249, 0.9873, 0.825], ["O", 0.7945, 0.6444, 0.96], ["O", 0.1158, 0.2031, 0.7714], ["Hf", 0.4053, 0.3053, 0.8721], ["O", 0.1011, 0.7796, 0.9626], ["Si", 0.8085, 0.3187, 0.9447], ["N", 0.3782, 0.1574, 0.8388], ["Hf", 0.1869, 0.1095, 0.9246], ["Hf", 0.3511, 0.9968, 0.7331], ["O", 0.8561, 0.8769, 0.8333], ["Hf", 0.0201, 0.8018, 0.8831], ["Si", 0.5412, 0.7878, 0.7649], ["O", 0.5549, 0.0525, 0.6585], ["O", 0.5969, 0.956, 0.8634], ["Si", 0.6486, 0.0922, 0.7789], ["N", 0.8388, 0.1544, 0.8314], ["N", 0.3269, 0.8667, 0.8528], ["O", 0.3724, 0.8269, 0.9692], ["O", 0.9659, 0.3248, 0.707], ["N", 0.1168, 0.7203, 0.9077], ["N", 0.0758, 0.1504, 0.8367], ["N", 0.0751, 0.5747, 0.7572], ["Hf", 0.6575, 0.5378, 0.7612], ["O", 0.6108, 0.3542, 0.7722], ["O", 0.4472, 0.9455, 0.9094], ["Si", 0.4459, 0.8682, 0.8792], ["O", 0.2058, 0.44, 0.7383], ["O", 0.9267, 0.4523, 0.966], ["O", 0.2661, 0.4659, 0.9307], ["O", 0.8853, 0.0794, 0.8857], ["O", 0.8381, 0.6836, 0.66], ["O", 0.3218, 0.6773, 0.6583], ["Si", 0.261, 0.707, 0.8355], ["Si", 0.6116, 0.0647, 0.6916], ["N", 0.5293, 0.5931, 0.9597], ["N", 0.4155, 0.7041, 0.8875], ["O", 0.1693, 0.5827, 0.8595], ["O", 0.9316, 0.6356, 0.8511], ["O", 0.4989, 0.0676, 0.7662], ["N", 0.6152, 0.4969, 0.7158], ["O", 0.7714, 0.3379, 0.8559], ["O", 0.5571, 0.6554, 0.7768], ["O", 0.04, 0.3421, 0.8708], ["O", 0.9234, 0.5963, 0.7096], ["Hf", 0.8824, 0.7047, 0.8141], ["O", 0.1413, 0.7771, 0.6612], ["Si", 0.1649, 0.1572, 0.6743], ["Si", 0.0639, 0.6806, 0.7302], ["Si", 0.0169, 0.3307, 0.6722], ["O", 0.3751, 0.718, 0.7559], ["O", 0.2385, 0.0008, 0.8907], ["O", 0.4808, 0.9579, 0.7116], ["Si", 0.5626, 0.6873, 0.8889], ["Hf", 0.5192, 0.3303, 0.6881], ["N", 0.0381, 0.4962, 0.6622], ["Hf", 0.7023, 0.9376, 0.8321], ["N", 0.3356, 0.0836, 0.9526], ["O", 0.639, 0.1815, 0.8084], ["O", 0.0442, 0.097, 0.9554], ["O", 0.0025, 0.9298, 0.7903]]}, "definitions": "The barrier for holes is the channel's valence edge less the insulator's, and that for electrons is the insulator's conduction edge less the channel's. By our own rule, the glass's valence edge passes over one filled level for every 20 anions, which in oxides usually puts it 0.2 to 0.7 eV under the highest, and with nitrogen can put it further. Its conduction edge passes over up to as many empty levels that are spread over fewer than ten atoms.", "run_times": ["r²SCAN and HSE06 on the channel's crystal (4 atoms): 11 s on 16 vCPUs (Intel Xeon).", "melt, quench and vibrations of the glass with PET-MAD, 6 runs (115 atoms): 854 to 1,051 s each on 4 vCPUs (Intel Xeon).", "r²SCAN relaxation of the glass in the DFT code, 6 runs (115 atoms): 236 to 653 s each on 16 vCPUs (AMD EPYC, Intel Xeon).", "levels of the glass in the DFT code, once with HSE06 and twice with dielectric-dependent PBE0, 6 runs (115 atoms): 371 to 862 s each on 16 vCPUs (AMD EPYC, Intel Xeon).", "melt and quench of the insulator on the channel with PET-MAD, 10 runs (291 atoms): 964 to 4,633 s each on 16 vCPUs (AMD EPYC, Intel Xeon).", "r²SCAN relaxation of the stack in the DFT code, 10 runs (381 atoms): 353 to 936 s each on 16 vCPUs (AMD EPYC, Intel Xeon)."]}